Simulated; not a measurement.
{"formula": "K2SrUCl8", "space_group": "P2/m", "property": "effective masses", "method": {"name": "r²SCAN+U without spin–orbit coupling or phonons, as the bare bands' conductivity masses, averaged over each edge's carriers at 300 K", "program": "The DFT code and BoltzTraP2 26.3.1"}, "notes": ["A carrier's mass is the harmonic mean over directions.", "The distance to the next band is the least at one k-point, among the states within 0.1 eV of the edge.", "A density-of-states mass is that of one band with both spins which would hold as many carriers.", "The moments are held in their order, which a real crystal may have lost at 300 K. Another order, even of nearly the same energy, can halve or double a heavy mass.", "Values are capped at 50 mₑ. A heavier mass is only rough, and the interpolation's noise can make it far too light.", "These masses can depend strongly on the U, and with the same U two codes differed by a quarter in one of our tests. Real carriers in such a crystal may hop as small polarons, which are left out.", "In reality an actinide's 5f bands are much changed by spin–orbit coupling and by correlation, which are left out, so the figures for any edge that is made of them are only a rough guide.", "Coordinates of k are in the reciprocal axes of the conventional cell.", "The remaining notes are on the crystal's structure and ground state.", "The ground state's moments on uranium are the spins alone, without the orbital moments that spin–orbit coupling brings. The real moments on uranium, and their order, may be quite different, or they may vanish.", "In our tests on UO₂, CeO₂ and CeF₃, the gap in r²SCAN+U was about 1 to 3 eV too narrow (against the measured gaps in Chen and Kaltsoyannis, J. Phys. Chem. C 126, 11426, 2022; Lukens et al., Chemical Science, 2023; and Itoh et al., Journal of Luminescence, 2009).", "With spin–orbit coupling a gap in r²SCAN+U is usually too narrow, so it needn't be nearer the real one than the gap without.", "r²SCAN+U can choose the wrong magnetic order, or give one to a crystal that really has none."], "caution": "Some of these results are doubtful; see the notes after them.", "values": {"electron_mass_mₑ": "over 50", "electron_masses_by_direction_mₑ": {"along b": 29, "at 4° from [101]": "over 50", "along [10−1]": "over 50"}, "electron_density_of_states_mass_mₑ": 14, "effective_density_of_conduction_states_at_300_K_per_cm3": 1.3e+21, "conduction_bottom_at": "zone-boundary point k = (0, 0.5, 0.5)", "distance_to_the_next_conduction_band_of_its_spin_eV": 0.0, "distance_to_the_conduction_bottom_of_the_other_spin_eV": 0.92, "hole_mass_mₑ": "over 50", "hole_masses_by_direction_mₑ": {"along c": 24, "along b": "over 50", "normal to the bc plane": "over 50"}, "hole_density_of_states_mass_mₑ": 12, "effective_density_of_valence_states_at_300_K_per_cm3": 1e+21, "valence_top_at": "zone-boundary point k = (0, 0, 0.5)", "distance_to_the_next_valence_band_of_its_spin_eV": 0.05, "distance_to_the_valence_top_of_the_other_spin_eV": 0.45}, "structure": {"cell": {"a": 7.064, "b": 8.853, "c": 6.611, "beta": 92.88}, "sites": [["K", "2i", 0, 0.2464, 0], ["Sr", "1g", 0.5, 0, 0.5], ["U", "1h", 0.5, 0.5, 0.5], ["Cl", "2m", 0.2554, 0, 0.1584], ["Cl", "2n", 0.2808, 0.5, 0.1702], ["Cl", "4o", 0.2882, 0.2779, 0.6393]], "relaxed_in": "r²SCAN+U (U = 1 eV on uranium)", "starting_structure": "a calculated one from the Alexandria database"}, "ground_state": {"method": "r²SCAN+U", "program": "dft", "energy_above_hull_meV_per_atom": 70, "magnetic_order": "ferromagnetic", "kind_of_order_is_decided_in_this_method": false}, "notes_on_the_results": {"notes": ["Electrons, whose edge lies at the zone-boundary point k = (0, 0.5, 0.5): 28.8 mₑ along b, 100 at 4° from [101] and 220 along [10−1], with a harmonic mean of 61. Their density-of-states mass, that of one band with both spins which would hold as many carriers as all their valleys do, is 14.2 mₑ. At the edge's own wavevector, the next band of its spin lies 0.04 eV higher. Among the states within 0.1 eV of the edge, that vertical distance falls to zero. The other spin's edge lies about 0.92 eV higher.", "Holes, whose edge lies at the zone-boundary point k = (0, 0, 0.5): 23.6 mₑ along c, 230 along b and 850 normal to the bc plane, with a harmonic mean of 63. Their density-of-states mass, that of one band with both spins which would hold as many carriers as all their valleys do, is 11.6 mₑ. At the edge's own wavevector, the next band of its spin lies 0.12 eV lower. Among the states within 0.1 eV of the edge, that vertical distance falls to about 0.05 eV. The other spin's edge lies about 0.45 eV lower.", "HSE06 puts the valence top at zone-boundary point k = (0.5, 0, −0.5), so the holes' masses may differ from these.", "The gap of these bands, 1.89 eV, is well under HSE06's, 3.17, so their edges may be other states than the real ones, or have other shapes.", "The remaining notes are on the crystal's structure and ground state.", "The magnetic order is undecided, since the lowest states are too close to rank with confidence."], "on_the_method": {"known_error": "We have no test on magnets or on bands as narrow as its electrons' and holes', whose masses depend strongly on the functional and the U, and whose real carriers often hop as small polarons."}}, "run_times": {"this_property": ["r²SCAN+U single point with band energies, 4 runs (12 atoms, 96 k-points, spin-polarised): from 31 s (bands at 48 k-points) to 2.1 min (bands at 320 k-points) on 16 vCPUs (Intel Xeon), summing to 5.6 min.", "BoltzTraP2, band interpolation and Boltzmann transport (12 atoms, 6 bands, 48 irreducible k-points): 3 s on 4 vCPUs (AMD EPYC).", "Together these used 89 vCPU-minutes."]}}